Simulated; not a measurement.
{"formula": "BeAs2", "space_group": "C2/c", "property": "point defect", "of": {"defect": "interstitial H"}, "method": {"name": "r²SCAN supercell at one k-point, searched from several starting structures in PBEsol, corrected for its size, and set against HSE06's band edges", "program": "VASP 6.6.1, with our DFT code for the band edges and the permittivity, and pydefect 0.10.1 for the correction", "known_error": "Hydrogen's levels were 0.07 eV from measured ones on average in eight semiconductors; formation energies were 0.5 eV off for Schottky and Frenkel pairs, nearly all in halides, and a like calculation of neutral oxygen vacancies was 0.8 eV off."}, "notes": ["Charges from +1 to −1 were calculated, in a supercell of 48 atoms whose images lie 9.9 Å apart. There, at one mean-value k-point, away from Γ, VASP relaxed twelve defect structures with PBEsol, and then, with r²SCAN, the best at each charge that the defect held. A relaxation stops, often at its first step in the second functional, once it is predicted to gain under 4 meV more in the first or 8 meV in the second, and that gain is counted. One that runs out of steps may have up to 50 meV left. The size correction (after Kumagai and Oba) uses a static permittivity of 11.5 to 12.0 by axis.", "H₂ is taken as no richer than at 1000 K and 1 bar, and all else is at 0 K.", "Only its likeliest places were calculated, so a lower one may have been missed. Only the nearest neighbours are listed, so longer bonds may be left out."], "values": {"host_band_gap_eV": 1.01, "stable_charges": [1, -1], "further_charges_may_be_stable": true, "transition_levels": [{"charges": "+1/-1", "above_valence_band_eV": 0.66, "below_conduction_band_eV": 0.35}], "formation_energy_with_fermi_level_at_valence_band_top_eV": {"+1": 1.63, "0": 2.33, "-1": 2.96}, "formation_energy_with_fermi_level_in_mid_gap_eV": 2.14, "growth_for_these_energies": {"favours_the_defect": "most", "chemical_potentials_from_elements_at_0_K_eV": {"H": -0.71}, "in_equilibrium_with": ["H₂ gas at 1000 K and 1 bar"]}, "capture_of_a_carrier": {"charge_before": -1, "captures": "hole", "zero_phonon_line_eV": 0.63, "relaxation_energy_eV": 0.13, "mean_phonon_energy_meV": 67, "huang_rhys_factor": 1.9, "classical_barrier_to_nonradiative_capture_eV": 0.48, "emission_peak_if_radiative_eV": 0.5, "emission_width_at_300_K_eV": 0.24}}, "structure": {"cell": {"a": 10.694, "b": 10.692, "c": 8.369, "beta": 108.61}, "sites": [["Be", "8f", 0.0826, 0.1862, 0.0755], ["Be", "8f", 0.17, 0.4389, 0.4242], ["As", "4e", 0, 0.0746, 0.25], ["As", "4e", 0, 0.5503, 0.25], ["As", "8f", 0.0798, 0.3125, 0.5705], ["As", "8f", 0.1691, 0.0627, 0.9273], ["As", "8f", 0.2381, 0.3122, 0.2504]], "relaxed_in": "r²SCAN", "starting_structure": "a guess, made by putting other elements into another crystal's structure, and relaxing or resizing it with learned potentials"}, "ground_state": {"method": "r²SCAN", "program": "our DFT code", "energy_above_hull_meV_per_atom": 0, "magnetic_order": "none"}, "notes_on_the_results": {"notes": ["Aligned by the mean electrostatic potential, HSE06's valence-band top lies 0.23 eV below r²SCAN's, and its conduction-band bottom 0.16 eV above r²SCAN's, whose gap is 0.63 eV with the supercell's settings. Unless it is said below, a deep level stays put while those edges move, so its depth changes by that edge's shift.", "The level (+1/−1) takes more than one electron at once, but there the charge 0 lies 0.04 eV higher, so near that a negative U isn't shown.", "At a charge of +1, it has 1 Be at 1.51 Å and 1 As at 1.59 Å. At a charge of −1, it has 1 Be at 1.65 Å and 2 As at 1.88 to 1.93 Å.", "At a charge of −1 the defect can capture a hole from the valence-band top, which frees 0.63 eV. The atoms then move, by 1.2 amu^½ Å in mass-weighted distance, and give 0.13 eV to phonons, so the emission peaks at 0.50 eV. By the forces that set off that motion, the phonons' mean energy is 67 meV, and so the Huang–Rhys factor is 1.9. That makes the band 0.22 eV wide at half its height in the cold, and 0.24 eV at 300 K. The two states' parabolas cross 0.48 eV up, which is the classical barrier to capture without light. Any error in HSE06's gap passes into these energies. This capture is at the level (0/−1), 0.63 eV above the valence-band top and 0.39 eV below the conduction-band bottom. That isn't among the levels above, since the state at a charge of 0 misses being stable by 0.04 eV where it comes nearest. In that state, with one unpaired electron and 60% of the atoms' spin on four As and one H, it has 1 Be at 1.54 Å and 1 As at 1.87 Å. Stiff modes rule the phonons' mean energy, so the Huang–Rhys factor is a lower bound. In our tests in GaN, this method's emission peaks were 0.15 to 0.9 eV too low.", "The remaining notes are on the crystal's structure and ground state.", "At its size, the gap in r²SCAN is typically 20 to 40% too narrow, by our tests, and can be under half the real one."]}, "run_times": {"this_property": ["Our DFT code, r²SCAN single point (24 atoms, 18 k-points): 17 s on 4 vCPUs (AMD EPYC).", "Our DFT code, HSE06 single point with band energies, 2 runs (24 atoms, 45 k-points): 4.1 min (bands at 2 k-points) and 4.5 min (bands at 1 k-point) on 32 vCPUs (AMD EPYC).", "Our DFT code, r²SCAN single point with band energies (24 atoms, 45 k-points, bands at 4 k-points): 12 s on 16 vCPUs (AMD EPYC).", "Our DFT code, r²SCAN DFPT Γ-point phonons, permittivity and Born charges with their ground state (24 atoms, 100 k-points, further k-points of its own for the field's response): 5.8 min on 16 vCPUs (AMD EPYC).", "pydefect, finite-size charge corrections, 13 runs: 2 s each on 4 vCPUs (Intel Xeon), summing to 26 s.", "Its runs, timed or not, include those on the perfect crystal, and any on an element, but not those behind its hull of competing phases."]}}